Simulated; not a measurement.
{"formula": "Cu2Te", "space_group": "C2/m", "property": "relaxed structure and formation energy", "method": {"name": "r²SCAN+rVV10", "program": "dft", "known_error": "On layered crystals in our tests, it missed measured formation enthalpies by 0.08 eV per atom and volumes by 1.9% on average. Its competing phases and elements may have used any of our builds. Put on one zero, their energies agreed within 0.13 meV per atom in nine of ten, but about one magnetic run in fifty ended in another state."}, "notes": ["A learned potential took the relaxation's first steps, and DFT finished it. No distortion of lower symmetry was looked for, except any that an order of spins or orbitals brings, so the crystal may be unstable against one.", "The values with spin–orbit coupling rest on a further run, with no atom moved. All the others leave it out.", "The hull is built from a list of measured and predicted phases of these elements, in the same method. Most of those were relaxed by a learned potential and then loosely by DFT, which in a few left the potential's cell as it was.", "In our tests the cohesive energies of 22 transition metals missed by 0.4 eV per atom on average, and a compound carries its elements' errors in proportion.", "The states at the Fermi level are averaged over about 0.1 eV.", "A label such as Cu1 counts that element's sites, in the structure's order.", "The formation energy is relative to fcc Cu and trigonal Te."], "structure": {"cell": {"a": 7.808, "b": 3.879, "c": 7.524, "beta": 99.45}, "sites": [["Cu", "4i", 0.0217, 0, 0.3367], ["Cu", "4i", 0.3414, 0, 0.4432], ["Te", "4i", 0.305, 0, 0.7923]], "relaxed_in": "r²SCAN+rVV10", "before_relaxation": {"source": "a calculated one from the Alexandria database", "space_group": "C2/m", "cell": {"a": 7.956, "b": 3.918, "c": 7.743, "beta": 100.02}, "sites": [["Cu", "4i", 0.0198, 0, 0.3375], ["Cu", "4i", 0.3407, 0, 0.4435], ["Te", "4i", 0.3066, 0, 0.7873]]}}, "values": {"formation_energy_eV_per_atom": -0.052, "energy_above_hull_meV_per_atom": 12, "cohesive_energy_eV_per_atom": 3.64, "band_gap_eV": 0.0, "states_at_fermi_level_per_eV_per_atom": 0.23, "unenhanced_sommerfeld_coefficient_mJ_per_K2_per_mol_of_atoms": 0.54, "density_g_per_cm3": 7.53, "volume_Å3_per_atom": 18.73, "magnetic_order": "none", "formation_energy_with_spin_orbit_eV_per_atom": -0.047, "band_gap_with_spin_orbit_eV": 0.0, "states_at_fermi_level_with_spin_orbit_per_eV_per_atom": 0.23, "dimensions_of_bonding": 2, "is_polar": false, "nearest_neighbours_Å": {"Cu–Cu": 2.48, "Cu–Te": 2.58}, "neighbours": {"Cu1": "6 Cu at 2.49 to 2.66 Å and 3 Te (1 at 2.58 and 2 at 2.64 Å)", "Cu2": "8 Cu at 2.48 to 2.66 Å and 3 Te (1 at 2.69 and 2 at 2.75 Å) [1 more Te at 3.52 Å]", "Te": "6 Cu at 2.58 to 2.75 Å"}, "lowest_mixture_of_other_formulas": [{"formula": "Cu7Te4", "space_group": "P-3m1", "share_of_atoms": 0.917, "formation_energy_eV_per_atom": -0.071, "structure_is_from": "OQMD"}, {"formula": "Cu", "share_of_atoms": 0.083}], "energy_above_that_mixture_meV_per_atom": 12}, "measured": ["Measured on Cu2Te (phase not stated): cohesive energy 3.18 eV per atom (heats of formation).", "Measured on Cu2Te (hexagonal, P6/mmm): density 7.27 g/cm³.", "Measured on Cu2Te (phase not stated): density 7.27 g/cm³.", "Measured on Cu2Te (phase not stated): formation enthalpy -41.8 kJ/mol, or -0.144 eV/atom (298.15 K).", "Measured on Cu2Te (phase not stated): formation enthalpy -0.145 eV/atom (298 K).", "Measured on Cu2Te (phase not stated): formation enthalpy -10 kcal/mol (298 K).", "Measured on Cu2Te (phase not stated): optical gap 1.08 eV.", "Measured on Cu2Te (phase not stated): optical gap 1.04 eV (approximate value, optical)."], "notes_on_the_results": {"notes": ["Through its 3 Te, Cu1 shares an edge with 1 Cu, and corners with 13 Cu (Cu–Te–Cu 58 to 118°). Through its 3 Te, Cu2 shares edges with 3 Cu, and corners with 9 Cu (Cu–Te–Cu 58 to 118°).", "The strongest bonds, judged by their lengths, form layers, and the shortest contact between those is Te–Te at 3.89 Å.", "Another structure of this formula, one built by analogy with a form of Ag₂Te, in space group P2_1/c, lies 62 meV per atom above the crystal.", "The relaxed crystal is itself among the listed phases, one from Alexandria.", "No lower state came from starting with parallel spins.", "Its electrons could fill whole bands, but these overlap the next by at least 1.35 eV."]}, "run_times": {"relaxation_and_ground_state": ["The learned potential PET-MAD, first guess at the structure, which DFT may not use (6 atoms): 12 s on 4 vCPUs (AMD EPYC).", "r²SCAN+rVV10 single point, 2 runs (6 atoms, spin-polarised): 14 s (300 k-points, light settings) and 30 s (72 k-points) on 4 vCPUs.", "r²SCAN+rVV10 single point, 2 runs (6 atoms, 300 k-points, light settings): 7 s (spin-polarised) and 14 s on 16 vCPUs.", "r²SCAN+rVV10 relaxation (6 atoms, 320 k-points, 7 steps): 31 s on 4 vCPUs (Intel Xeon 6975P-C).", "r²SCAN+rVV10 relaxation (6 atoms, 784 k-points, 6 steps): 30 s on 16 vCPUs (Intel Xeon).", "r²SCAN+rVV10 single point with band energies (6 atoms, 384 k-points, bands at 546 k-points): 49 s on 4 vCPUs (Intel Xeon Platinum 8488C).", "r²SCAN+rVV10 single point with density of states (6 atoms, 192 k-points, 1,536-point k-mesh for the density of states): 6 s on 16 vCPUs (AMD EPYC).", "r²SCAN+rVV10+SOC single point with density of states (6 atoms, 192 k-points, 1,536-point k-mesh for the density of states): 4 s on one H100 GPU.", "Together these used 24 vCPU-minutes and 4 s of an H100."]}}